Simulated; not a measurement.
{"formula": "LaB6", "space_group": "Pm-3m", "property": "relaxed structure and ground state", "method": {"name": "rev-vdW-DF2", "program": "VASP 6.6.1", "in_general": "The crystal is relaxed with density functional theory in VASP, a plane-wave PAW code, using rev-vdW-DF2, a nonlocal van der Waals functional, with spin. DFT starts from a learned potential's guess (PET-MAD or PET-OMat) where that lies near the starting structure, and from the starting structure too where the guess goes far. A few collinear magnetic orders are tried wherever a moment survives, and the relaxation keeps the starting symmetry unless such an order lowers it. All this is at 0 K, for perfectly ordered crystals, without zero-point energy, spin–orbit coupling or a Hubbard U. VASP gives the energies, forces and stresses, and our own optimiser moves the atoms and the cell, with the stress corrected for the finite cutoff."}, "structure": {"cell": {"a": 4.144}, "sites": [["La", "1a", 0, 0, 0], ["B", "6f", 0.1994, 0.5, 0.5]], "relaxed_in": "rev-vdW-DF2", "starting_structure": "a measured one from the Crystallography Open Database", "before_relaxation": {"space_group": "Pm-3m", "cell": {"a": 4.157}, "sites": [["La", "1a", 0, 0, 0], ["B", "6f", 0.1985, 0.5, 0.5]]}}, "values": {"volume_Å3_per_atom": 10.17, "density_g_per_cm3": 4.75, "formation_energy_eV_per_atom": -0.573, "band_gap_eV": 0.0, "magnetic_order": "none"}, "measured": ["Measured at an unlisted temperature: a = 4.157 Å (source paper unknown; COD 2104747). The relaxed volume is 0.9% smaller. In the measured cell, the relaxed fractional coordinates put every atom within 0.01 Å of its measured place."], "notes_on_the_results": {"notes": ["Relaxed LaB₆: space group Pm-3m, 7 atoms in the primitive cell, 10.17 Å³ per atom, 4.75 g/cm³", "Neighbours: La has 24 B at 3.04 Å. B has 5 B (1 at 1.65 and 4 at 1.76 Å) and 4 La at 3.04 Å.", "Formation energy: −0.573 eV per atom, from double hcp La (space group P6_3/mmc) and α-rhombohedral B (space group R-3m).", "Magnetism: no moments survive from a start with parallel spins.", "Band gap (rev-vdW-DF2): none, so it is a metal. The density of states at the Fermi level, averaged over about 0.1 eV, is 0.13 per eV per atom."]}, "run_times": {"this_calculation": ["VASP, rev-vdW-DF2 single point, 2 runs (7 atoms): 17 s (54 k-points, spin-polarised, light settings) and 29 s (686 k-points) on 16 vCPUs (Intel Xeon).", "The learned potential PET-OMat, finite-difference Hessian to precondition DFT's relaxation (7 atoms): 15 s on 4 vCPUs (AMD EPYC).", "VASP, rev-vdW-DF2 relaxation (7 atoms, 256 k-points, 4 steps): 58 s on 16 vCPUs (AMD EPYC).", "VASP, rev-vdW-DF2 single point with band energies (7 atoms, 686 k-points, bands at 78 k-points): 29 s on 16 vCPUs (Intel Xeon).", "Together these used 36 vCPU-minutes."]}}